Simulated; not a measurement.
{"formula": "ScSeO4", "space_group": "Pc", "property": "refractive index and optical absorption", "method": {"name": "r²SCAN by independent particles, moved to HSE06's gap, without excitons, local fields, phonons or spin–orbit coupling", "program": "dft", "known_error": "In our tests on 54 crystals with direct gaps over 1.2 eV, it missed the refractive index measured below the gap by 3% on average, while Abbe numbers were about a quarter too high, and absorption near the edge was often only half the measured."}, "notes": ["Coordinates of k are in the reciprocal axes of the conventional cell.", "The remaining notes are on the crystal's structure and ground state.", "The gap in r²SCAN is typically 20 to 30% too narrow, by our tests."], "values": {"refractive_index_at_long_wavelengths": 1.84, "electronic_permittivity": 3.4, "refractive_index_at_589_nm": 1.88, "refractive_index_at_589_nm_by_polarisation": {"at 50° from a": 1.86, "along b": 1.87, "at 21° from c": 1.9}, "birefringence_at_long_wavelengths": 0.032, "birefringence_at_589_nm": 0.036, "abbe_number": 36, "onset_of_direct_absorption_at_1_per_μm_eV": 5.02, "onset_above_band_gap_eV": 0.18, "onset_of_direct_absorption_at_10_per_μm_eV": 5.22, "direct_absorption_at_589_nm_per_μm": 0, "efficiency_of_an_ideal_solar_cell_0.5_μm_thick_by_direct_absorption_percent": 0.0}, "structure": {"cell": {"a": 5.208, "b": 9.926, "c": 7.445, "beta": 118.58}, "sites": [["Sc", "2a", 0, 0.1622, 0], ["Sc", "2a", 0.3485, 0.3279, 0.7593], ["Se", "2a", 0.4859, 0.0722, 0.5124], ["Se", "2a", 0.8479, 0.4141, 0.2664], ["O", "2a", -0.0009, 0.307, 0.4549], ["O", "2a", 0.0689, 0.4608, 0.8045], ["O", "2a", 0.246, 0.1877, 0.8805], ["O", "2a", 0.3445, 0.1587, 0.2919], ["O", "2a", 0.532, 0.4692, 0.229], ["O", "2a", 0.6233, 0.2039, 0.6926], ["O", "2a", 0.789, 0.333, 0.0521], ["O", "2a", 0.7976, 0.0096, 0.5273]], "relaxed_in": "r²SCAN", "starting_structure": "a calculated one from the Alexandria database"}, "ground_state": {"method": "r²SCAN", "program": "dft", "energy_above_hull_meV_per_atom": 109, "magnetic_order": "none"}, "notes_on_the_results": {"notes": ["Every transition is moved up by 1.14 eV, which makes the least direct gap 4.96 eV, as in HSE06. The band gap in HSE06 is 4.85 eV, and without phonons nothing is absorbed between the two.", "The transition across r²SCAN's least direct gap, at the zone-boundary point k = (0.5, 0.5, 0), is weak: its Kane energy 2|p|²/m is 0.07 eV, as a mean over polarisations. That is summed over the 2 transitions within about 0.03 eV of the lowest. The first transition at that point whose mean Kane energy is 1 eV or more lies 1.64 eV higher.", "The polarisations' onsets lie close together: their spread, from where one reaches 1 per μm to where all do, is 0.08 eV.", "Up to 12 eV, the mean ε₂, smoothed by 0.1 eV, has 5 peaks, of which the lowest in energy and the most prominent are 0.59 at 5.2 eV, 4.1 at 8.1 eV, 4.3 at 8.8 eV and 3.3 at 11.7 eV.", "The onsets share the error of HSE06's gap. In our tests on crystals other than halides to which it gave 4 to 6 eV, HSE06 missed 14 measured band gaps by 0.4 eV on average, nearly always too narrow, and 28 edges of absorption by as much, either way."]}, "run_times": {"this_property": ["HSE06 single point with band energies (24 atoms, 18 k-points, bands at 8 k-points): 30 s on 16 vCPUs (AMD EPYC).", "r²SCAN single point with independent-particle optics (24 atoms, 48 k-points, 195 bands, k·p interpolation between the k-points): 1.8 min on 4 vCPUs (AMD EPYC).", "r²SCAN single point with independent-particle optics (24 atoms, 48 k-points, 1 k-point for the optics, 62 empty bands): 47 s on 4 vCPUs (AMD EPYC).", "Together these used 18 vCPU-minutes."]}}